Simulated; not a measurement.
{"formula": "Cs2KMnF6", "space_group": "I4/mmm", "property": "Bader charges", "method": {"name": "r²SCAN+U (U = 1.7 eV on Mn), with Bader's analysis of the density", "program": "our DFT code", "known_error": "In our tests on over 100 crystals, our DFT code's and VASP's mean charges of an element differed by 0.01 e in the median, and by about 0.3 e at most, in perchlorates, where our DFT code's match a calculation with all the electrons."}, "notes": ["Sites are numbered by element in the order of the structure's list, and are given only where an element's atoms differ by 0.05 e or more.", "A Bader charge is not an oxidation state: in a salt it's usually smaller, and in an alloy it also counts how the atoms share the space.", "Our own script averages the atoms' charges, and gives any maximum of the density on a bond between two like atoms of a non-metal or metalloid to those atoms.", "The remaining notes are on the crystal's structure and ground state.", "In our tests on five chlorides and bromides, the gap in r²SCAN with a U was up to 1.5 eV too narrow. We have tested no fluoride, whose gap may be several eV too narrow.", "r²SCAN+U can choose the wrong magnetic order, or give one to a crystal that really has none.", "With a U, an order of the d orbitals can distort a crystal far more than it really does."], "caution": "The crystal's structure or ground state is in some doubt; see the notes after the results.", "values": {"mean_charges_e": {"Cs": 0.92, "K": 0.89, "Mn": 2.04, "F": -0.79}, "charges_of_unlike_sites_e": {"F1": -0.85, "F2": -0.77}, "mean_basin_volumes_Å3": {"Cs": 33.7, "K": 17.9, "Mn": 7.5, "F": 15.3}}, "structure": {"cell": {"a": 6.293, "c": 9.332}, "sites": [["Cs", "4d", 0, 0.5, 0.25], ["K", "2a", 0, 0, 0], ["Mn", "2b", 0, 0, 0.5], ["F", "4e", 0, 0, 0.2743], ["F", "8h", 0.2893, 0.2893, 0]], "relaxed_in": "r²SCAN+U (U = 1.7 eV on Mn)", "starting_structure": "a calculated one from the Materials Project"}, "ground_state": {"method": "r²SCAN+U", "program": "our DFT code", "energy_above_hull_meV_per_atom": 0, "magnetic_order": "ferromagnetic", "kind_of_order_is_decided_in_this_method": false}, "notes_on_the_results": {"notes": ["The remaining notes are on the crystal's structure and ground state.", "The crystal's relaxation began in space group Fm-3m with 10 atoms in the primitive cell, and didn't keep that symmetry.", "The magnetic order is undecided, since the lowest states are too close to rank with confidence."]}, "run_times": {"this_property": ["Our DFT code, r²SCAN+U single point with Bader charges (10 atoms, 6×6×6 k-mesh, spin-polarised): 38 s on 4 vCPUs (AMD EPYC)."]}}